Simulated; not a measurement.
{"defect": "a vacancy of N", "passivant": "2 F", "place": "1.0 Å into the Al₀.₂₅Ga₀.₇₅N from interface 1, the Ga face, (0001), of GaN under Al₀.₂₅Ga₀.₇₅N", "stack": "Al₀.₂₅Ga₀.₇₅N on GaN(0001)", "series": ["the passivants of one N vacancy (at N161, a vacancy of N) in a stack of Al₀.₂₅Ga₀.₇₅N on GaN(0001), by the passivant"], "model": "The clean cell has 320 atoms and is 12.7 × 11.0 Å in the plane. It repeats 13 Å of GaN and 13 Å of Al₀.₂₅Ga₀.₇₅N, with no vacuum. The cell is a coherent (0001) superlattice of 13 Å of GaN and 13 Å of Al₀.₂₅Ga₀.₇₅N, with GaN's r²SCAN lattice constant in the plane (a = 3.184 Å). The Al₀.₂₅Ga₀.₇₅N is stretched by 0.7%. An alloy is ordered, so that each site's four neighbours have their sublattice's mean composition, and its band edges differ somewhat from a random one's. The stack has no carriers to screen its interfaces' polarisation charges, so each layer has a field, and there is no electron gas. It was built from the ideal lattices, and r²SCAN relaxed its atoms and its period.", "method": "Plane-wave PAW DFT in our DFT code, with waves that fade out about a cutoff of 510 eV and end at 561, the one k-point (¼, ¼, ¼) and 0.01 eV of Gaussian smearing. The meta-GGA r²SCAN and the screened hybrid HSE06 each relaxed all the atoms, at a fixed lattice. The learned potential PET-MAD, which knows no charge, relaxed 86 starts of the bare defect and 64 with the passivant, and proposed their forms. Rough neutral single points, and then the relaxed states' orbitals, suggested which charges could be stable with the Fermi level between about -0.2 and 3.5 eV on HSE06's scale below. No charge past ±4 was tried, nor past ±2 in a cell that differs from the clean one only by an O atom or an added H. r²SCAN relaxed the likeliest forms, and any that were built by rule, with the charge +3, +2, +1, 0, −1, −2, −3 or −4 when bare and +1 or 0 with the passivant. In each charge that the bare defect or the passivated one held, it also relaxed any new form among the lowest two that another learned potential found from those forms and 32 or more distortions. For the bare and the passivated defect that search had two rounds, whose starts and forms are counted together, repeats included. The second had more and other distortions, and handed up to twice as many forms to r²SCAN. HSE06 relaxed the lowest of them, and further starts. Each charge's lowest state was then solved again with a free spin and a search for lower electronic states. A charge counts only if it stays at the defect, and its periodic images are removed by this study's own solution of Komsa and Pasquarello's model for layered dielectrics. The single points are only of the charges that HSE06 holds. So small a cell can't show a shallow level. A layer's band edges are calculated apart, in the same functional on a k-mesh, and lined up by the potential at its inner atoms. They are the bulk material's, and lack a thin layer's confinement, though a monolayer's are those of the lone sheet. A crystal's have r²SCAN's shift from spin–orbit coupling, which nothing else has, and a glass's lie in the tails of its bands. No energy has vibrations or temperature.", "known_errors": "Against 10 measured activation energies of H₂'s reaction with dangling bonds and of the H's loss, with zero-point terms, HSE06 was 0.35 eV off on average (16% of their size). That missed our marks, but beat predicting no change between like cases. The others' mean misses were: HISS 0.36 eV (17%), r²SCAN 0.39 eV (18%). At the Si and Ge of a channel, its barriers counted from H₂ in the gas were on average 0.33 eV too low (21%), and its energies to free an H atom 0.48 eV too high (18%). Some of the measured barriers count from H₂ dissolved in the oxide, which could move that first error by 0.1 eV (6%) either way. Those are all in Si, SiGe, SiC or SiO₂, and no other material's, passivant's or step's energy was checked. r²SCAN's anharmonic X–H stretches were on average 2.6% from 12 measured ones, some of them on free surfaces. That failed our check, as it did no better between like cases than predicting no change. Against 10 measured levels of dangling bonds at Si and SiC under SiO₂, HSE06 was 0.58 eV off on average (28% of the gap). That failed our check, as it did no better between like cases than predicting no change. On Si its +1/0 levels were on average 0.31 eV too low (28%), and its 0/−1 levels 0.13 eV too high (12%). On SiC those of a C adatom over a second-layer C, which may not be the measured centre, were 2.01 eV too high (62%). Against 46 measured levels of main-group defects in bulk crystals, placed in the middle of such stacks' channels, HSE06 gave a value for 43, and was 0.13 eV off on average (7% of the gap). That missed our marks, but beat predicting no change between like cases. Against 24 measured levels of transition metals placed likewise, HSE06 was 0.18 eV off on average (13% of the gap). That passed our check. Against 7 measured valence offsets of heterojunctions, HSE06 was 0.12 eV off on average (23% of their size). That missed our marks, but beat predicting no change between like cases. HSE06's isotropic hyperfine couplings were a median of 22% from 9 measured ones. That missed our marks, but beat predicting no change between like cases. A 4×4 k-mesh moved r²SCAN's formation energies of seven defects by up to 0.03 eV (about 1%) in a stack on Si that is 12 Å wide, and a Si vacancy's by 0.18 eV (about 5%) in one of 11 Å. The search for forms had one round unless the method says two, and it can miss a lower one, above all in a glass. After one round, a harder search put some charge over 0.1 eV lower in r²SCAN in 18 of 70 random defects, by 0.55 eV on average (19% of those formation energies) and up to 1.3. After two, a third round did so in 8 of 50 others, by 0.47 eV on average (23% of those formation energies) and up to 1.0. A state with fewer than two unpaired electrons had our DFT code's light search for lower electronic states, and its standard one lowered none of 180 such states. In 139 defects, VASP's r²SCAN levels on the same structures differed by 0.02 eV on average (0.8% of the first layer's HSE06 gap). In 73 cases drawn at random, a wider search from another seed found a passivated form over 0.1 eV lower in r²SCAN for 21, by up to 3.44 eV (74% of its binding energy). In 69 cases, VASP's r²SCAN binding energy on the same structures differed by 0.03 eV on average (0.5%).", "notes": ["The lone interstitial: In HSE06's charge −1 it brings the new bonds Al210–F321, Ga214–F321 and Ga218–F321. Charge +3 and +2 is lower in part of the gap, with holes in a new bond between two of the stack's anions beside the F.", "With the passivant: None of the other charges that were tried gave HSE06 a deep level in that range. This cell can't show a shallow level."], "conventions": "Edges, levels and orbitals count from each functional's own valence edge of GaN, where that layer comes nearest to the bare defect, though a lone interstitial inside that layer counts from the edge at its own place. A built-in field makes that edge vary with depth, which moves any energy that changes the charge. A binding energy is what it takes to remove the passivant, and a reaction energy is negative where passivation gives energy off. An energy at an edge or at mid-gap has the Fermi level there in GaN, and each defect in its lowest held charge. Atoms keep their numbers in the clean stack, added ones follow those, and z runs across the layers. Each near atom is at its periodic image nearest the defect, so a bond may cross the cell's edge. An IAO charge is an atom's charge in our DFT code's intrinsic atomic orbitals.", "band_edges_eV": {"HSE06": {"GaN": {"valence": 0.0, "conduction": 3.21}, "Al₀.₂₅Ga₀.₇₅N": {"valence": -0.21, "conduction": 3.51}}, "HISS": {"GaN": {"valence": 0.0, "conduction": 4.06}, "Al₀.₂₅Ga₀.₇₅N": {"valence": -0.23, "conduction": 4.36}}, "TASK": {"GaN": {"valence": 0.0, "conduction": 3.11}, "Al₀.₂₅Ga₀.₇₅N": {"valence": -0.21, "conduction": 3.46}}, "r²SCAN": {"GaN": {"valence": 0.0, "conduction": 2.36}, "Al₀.₂₅Ga₀.₇₅N": {"valence": -0.2, "conduction": 2.69}}, "G₀W₀ from HSE06, in the bulk crystal, on HSE06's scale, with no like correction to the defect's levels": {"known_error": "G₀W₀'s edges aren't shown to be better than the hybrids'. It has no vertex terms or vibrations, its gap of Si is 1.41 eV, or 26% over the 1.12 measured at room temperature, and a start from r²SCAN made seven crystals' gaps 6 to 15% narrower.", "GaN": {"valence": -0.8, "conduction": 3.11}, "Al₀.₂₅Ga₀.₇₅N": {"valence": -1.04, "conduction": 3.44}}}, "binding_energy_eV": {"against 2 free F atoms": {"with both in charge +1": {"HSE06": 7.97, "HISS": 8.53, "r²SCAN": 8.56}, "at the valence edge": {"HSE06": 7.03, "HISS": 6.71, "r²SCAN": 8.56}, "at mid-gap": {"HSE06": 7.97, "HISS": 8.53, "r²SCAN": 8.56}, "at the conduction edge": {"HSE06": 7.88, "HISS": 7.77, "r²SCAN": 8.56}}, "against 2 separate atoms of interstitial F, as found at one place 4.5 Å into the Al₀.₂₅Ga₀.₇₅N": {"at the valence edge, with that as the fluoride ion": {"HSE06": 9.27, "r²SCAN": 8.98}, "at mid-gap, with that as the fluoride ion": {"HSE06": 7.0, "r²SCAN": 6.61}, "at the conduction edge, with that as the fluoride ion": {"HSE06": 3.7, "r²SCAN": 4.25}, "at the valence edge, with that in its lowest charge, which in HSE06 is +3": {"HSE06": 2.32, "r²SCAN": 6.7}}}, "reaction_energy_at_mid-gap_eV": {"exchanging atoms with F₂ molecules": {"HSE06": -6.41, "HISS": -7.23, "r²SCAN": -6.85}, "from 2 HF, giving off H₂": {"HSE06": -0.6, "HISS": -1.15, "r²SCAN": -1.21}}, "effect on the gap of GaN": {"bare, it has a deep level in the gap; with the passivant, it has the charge +1 across the gap, as a fixed charge or an ionised donor": ["HSE06", "HISS"], "bare, it has the charge +1 across the gap, as a fixed charge or an ionised donor; with the passivant, it has the charge +1 across the gap, as a fixed charge or an ionised donor": ["r²SCAN"]}, "lowest_held_charges_as_the_Fermi_level_rises_through_that_gap": {"bare": {"HSE06": ["+3", "+1", "0", "−1"], "HISS": ["+3", "+1", "0", "−1"], "TASK": ["+1", "0", "−1"], "r²SCAN": ["+1"]}, "passivated": {"HSE06": ["+1"], "HISS": ["+1"], "r²SCAN": ["+1"]}}, "charge_transition_levels_eV": {"bare": {"+3/+2, which are never the lowest together in HSE06": {"HSE06": 0.52, "HISS": 0.94, "TASK": 0.08, "r²SCAN": -0.06}, "+3/+1": {"HSE06": 0.47, "HISS": 0.91, "TASK": 0.0, "r²SCAN": -0.08}, "+2/+1, which are never the lowest together in HSE06": {"HSE06": 0.42, "HISS": 0.87, "TASK": -0.09, "r²SCAN": -0.09}, "+1/0": {"HSE06": 3.14, "HISS": 3.65, "TASK": 2.73, "r²SCAN": 2.47}, "0/−1": {"HSE06": 3.2, "HISS": 3.7, "TASK": 2.77, "r²SCAN": 2.63}}, "passivated": "No deep level was found."}, "agreement_of_the_functionals": {"spread_of_the_binding_energy_at_mid-gap": "0.59 eV, or 7% of HSE06's binding energy", "all_give_the_reaction_with_the_elements_one_sign": true, "all_give_one_effect_on_the_gap": false}, "bare_at_mid-gap_in_HSE06": [{"charge": "+1", "net_spin_moment_mu_B": 0, "atoms": [{"atom": "Ga189", "bonds_angstrom": {"N205": 1.934, "N168": 1.937, "N170": 1.937}, "bond_angles_degrees": [109.7, 109.8, 113.1], "iao_charge": 0.69, "iao_charge_in_the_clean_stack": 0.85}, {"atom": "Ga185", "bonds_angstrom": {"N201": 1.935, "N165": 1.937, "N174": 1.937}, "bond_angles_degrees": [109.7, 109.7, 113.0], "iao_charge": 0.69, "iao_charge_in_the_clean_stack": 0.85}, {"atom": "Ga181", "bonds_angstrom": {"N197": 1.934, "N169": 1.936, "N176": 1.936}, "bond_angles_degrees": [109.8, 109.8, 113.2], "iao_charge": 0.69, "iao_charge_in_the_clean_stack": 0.85}, {"atom": "Ga145", "bonds_angstrom": {"N141": 1.921, "N137": 1.921, "N133": 1.922}, "bond_angles_degrees": [111.5, 111.5, 111.5], "iao_charge": 0.71, "iao_charge_in_the_clean_stack": 0.85}], "distances_across_the_defect_angstrom": {"Ga185–Ga145": 3.21, "Ga189–Ga145": 3.22, "Ga189–Ga185": 3.22, "Ga185–Ga181": 3.22, "Ga181–Ga145": 3.22, "Ga189–Ga181": 3.22}, "largest_move_of_a_host_atom_angstrom": {"within 5 Å": 0.03, "beyond": 0.01}, "localised_orbitals": [{"eV": -0.18, "spin": "both", "filling": 1.0, "share_on_the_near_atoms": 0.71, "largest_shares": {"Ga185": 0.1, "Ga181": 0.1, "Ga189": 0.1, "Ga145": 0.09}}, {"eV": 3.6, "spin": "both", "filling": 0.0, "share_on_the_near_atoms": 0.49, "largest_shares": {"Ga181": 0.15, "Ga185": 0.08, "Ga189": 0.04, "Ga145": 0.04}}, {"eV": 3.69, "spin": "both", "filling": 0.0, "share_on_the_near_atoms": 0.69, "largest_shares": {"Ga145": 0.22, "Ga185": 0.08, "Ga189": 0.07, "N133": 0.05}}, {"eV": 3.74, "spin": "both", "filling": 0.0, "share_on_the_near_atoms": 0.76, "largest_shares": {"Ga189": 0.22, "Ga185": 0.14, "Ga181": 0.07, "N168": 0.06}}], "included_correction_for_periodic_images_eV": 0.1}], "passivated_in_HSE06": [{"charge": "+1", "net_spin_moment_mu_B": 0, "atoms": [{"atom": "F321", "bonds_angstrom": {"Ga145": 1.914, "Ga181": 1.922}, "bond_angles_degrees": [139.9], "iao_charge": -0.46}, {"atom": "F322", "bonds_angstrom": {"Ga185": 1.854, "Ga189": 1.907}, "bond_angles_degrees": [165.1], "iao_charge": -0.46}, {"atom": "Ga189", "bonds_angstrom": {"F322": 1.907, "N168": 1.91, "N170": 1.912, "N205": 1.917}, "bond_angles_degrees": [84.7, 88.7, 113.9, 116.6, 117.7, 130.1], "iao_charge": 0.96, "iao_charge_in_the_clean_stack": 0.85}, {"atom": "Ga185", "bonds_angstrom": {"F322": 1.854, "N165": 1.9, "N174": 1.909, "N201": 1.914}, "bond_angles_degrees": [84.3, 88.4, 115.1, 118.9, 119.0, 123.7], "iao_charge": 0.95, "iao_charge_in_the_clean_stack": 0.85}, {"atom": "Ga181", "bonds_angstrom": {"N169": 1.902, "N176": 1.91, "N197": 1.914, "F321": 1.922}, "bond_angles_degrees": [82.5, 103.0, 112.8, 115.0, 119.7, 120.3], "iao_charge": 0.94, "iao_charge_in_the_clean_stack": 0.85}, {"atom": "Ga145", "bonds_angstrom": {"N141": 1.899, "N137": 1.901, "N133": 1.906, "F321": 1.914}, "bond_angles_degrees": [82.7, 96.4, 114.3, 117.7, 119.7, 120.1], "iao_charge": 0.95, "iao_charge_in_the_clean_stack": 0.85}], "distances_across_the_defect_angstrom": {"Ga181–Ga145": 3.6, "Ga189–Ga181": 3.65, "Ga189–Ga185": 3.73, "Ga189–Ga145": 3.74, "Ga185–Ga181": 3.8, "Ga185–Ga145": 3.87}, "new_bonds_angstrom": {"Ga145–F321": 1.91, "Ga181–F321": 1.92, "Ga185–F322": 1.85, "Ga189–F322": 1.91}, "largest_move_of_a_host_atom_angstrom": {"within 5 Å": 0.43, "beyond": 0.05}, "included_correction_for_periodic_images_eV": 0.1, "near_atoms_angstrom": {"F321": [0.48, 0.69, -0.62], "F322": [-0.6, -0.6, 0.67], "Ga189": [-1.73, 0.94, 0.71], "Ga181": [1.92, 1.0, 0.61], "Ga145": [0.18, -0.03, -2.36], "Ga185": [0.08, -2.32, 0.76], "N168": [-1.45, 2.68, -0.02], "N197": [1.65, 0.79, 2.5], "Al209": [0.08, -0.13, 3.11], "N205": [-1.5, 0.85, 2.61], "N170": [-3.13, -0.12, -0.04], "N141": [-1.48, 0.84, -2.67], "N137": [0.13, -1.92, -2.62], "N176": [1.76, 2.79, -0.03], "N169": [3.31, -0.12, -0.06], "N201": [0.13, -2.01, 2.64], "N174": [-1.55, -2.94, -0.03], "N165": [1.73, -2.84, -0.02], "N133": [1.81, 0.88, -2.76], "Ga152": [-1.46, 2.67, -2.0], "Al178": [-3.06, -1.94, 0.59], "Ga160": [1.74, 2.69, -2.02]}}], "higher_forms_with_the_passivant": {"charge +1": {"r²SCAN": [{"eV_higher": 0.03, "net_spin_moment_mu_B": 0, "new_bonds_angstrom": {"Ga145–F322": 1.91, "Ga181–F321": 1.86, "Ga185–F321": 1.91, "Ga189–F322": 1.93}}]}}, "charges_tried_and_not_held_with_the_passivant": {"HSE06": {"0": "an electron lay in the stack's own empty states, wholly or in part"}, "r²SCAN": {"0": "an electron lay in the stack's own empty states, wholly or in part"}}, "run_times": ["r²SCAN relaxation in our DFT code, 13 runs (319 to 320 atoms): 90 to 402 s each on 16 vCPUs (AMD EPYC, Intel Xeon).", "search of the defect's forms with the learned potential PET-MAD, 6 runs (319 to 321 atoms): 202 to 612 s each on 16 vCPUs (AMD EPYC, Intel Xeon).", "r²SCAN single point with a search for lower states in our DFT code, 6 runs (319 to 320 atoms): 112 to 233 s each on 32 vCPUs (AMD EPYC).", "r²SCAN rough single points on the proposed forms in our DFT code, 18 runs (319 to 321 atoms): 75 to 838 s each on 16 vCPUs (AMD EPYC, AMD EPYC 9755, Intel Xeon, Intel Xeon 6975P-C, Intel Xeon Platinum 8259CL).", "r²SCAN relaxation in our DFT code, 10 runs (319 atoms): 138 to 357 s each on 32 vCPUs (AMD EPYC).", "relaxations with a learned potential, and not DFT, 20 runs (319 to 321 atoms): 6 to 18 s each on one shared H100.", "HSE06 relaxation in our DFT code, 6 runs (319 to 320 atoms): 226 to 597 s each on 32 vCPUs (AMD EPYC, Intel Xeon).", "HSE06 single point with a search for lower states in our DFT code, 6 runs (319 to 320 atoms): 47 to 61 s each on one H200.", "HSE06 relaxation in our DFT code (319 atoms): 36 s on one H200.", "HISS single point with a search for lower states in our DFT code, 6 runs (319 to 320 atoms): 61 to 87 s each on one H200.", "TASK single point with a search for lower states in our DFT code, 6 runs (319 to 320 atoms): 136 to 503 s each on 32 vCPUs (AMD EPYC, Intel Xeon).", "r²SCAN relaxation in our DFT code, 57 runs (320 to 321 atoms): 10 to 32 s each on one H100.", "r²SCAN single point with a search for lower states in our DFT code, 8 runs (321 atoms): 15 to 35 s each on one H100.", "HSE06 relaxation in our DFT code, 11 runs (321 atoms): 18 to 40 s each on one H100.", "HSE06 single point with a search for lower states in our DFT code, 6 runs (321 atoms): 53 to 128 s each on one H100.", "HISS single point with a search for lower states in our DFT code (321 atoms): 66 s on one H100."]}